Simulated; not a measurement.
{"formula": "K3Ho2YO6", "space_group": "C2/m", "property": "effective masses", "method": {"name": "r²SCAN without spin–orbit coupling or phonons, as the bare bands' conductivity masses, averaged over each edge's carriers at 300 K", "program": "Our DFT code and BoltzTraP2 26.3.1", "known_error": "We have no test with 4f electrons in the core, and in our tests against HSE06 with spin–orbit coupling, r²SCAN's mean masses were 8% off for the electrons of 12 semiconductors and 13% off for the holes of nine, which were mostly too light."}, "notes": ["A carrier's mass is the harmonic mean over directions.", "The distance to the next band is the least at one k-point, among the states within 0.1 eV of the edge.", "Real 4f levels, which are left out, can lie within the gap, and then take the place of a band edge.", "Coordinates of k are in the reciprocal axes of the conventional cell.", "The remaining notes are on the crystal's structure and ground state.", "Ho is calculated as trivalent, with its 4f electrons held in the core, so their moment and levels are left out. Its PAW file is pslibrary's, regenerated with an added f projector that was set by agreement with VASP.", "The gap in r²SCAN is usually too narrow, but the 4f levels that are left out, above all Pr's and Tb's, can really lie inside a wide gap, and make the real one narrower still."], "structure": {"cell": {"a": 5.956, "b": 10.316, "c": 6.5, "beta": 107.78}, "sites": [["K", "2a", 0, 0, 0], ["K", "4g", 0, 0.3331, 0], ["Ho", "4h", 0, 0.1667, 0.5], ["Y", "2d", 0, 0.5, 0.5], ["O", "4i", 0.2269, 0, 0.6857], ["O", "8j", 0.2294, 0.3325, 0.6856]], "relaxed_in": "r²SCAN", "starting_structure": "a calculated one from the Alexandria database"}, "values": {"electron_mass_mₑ": 0.68, "electron_masses_by_direction_mₑ": {"at 2° from the normal to the ab plane": 0.67, "across that direction": 0.68}, "electron_density_of_states_mass_mₑ": 1.5, "effective_density_of_conduction_states_at_300_K_per_cm3": 4.6e+19, "conduction_bottom_at": "zone-boundary point k = (0, 1, 0)", "distance_to_the_next_conduction_band_eV": 0.75, "hole_mass_mₑ": 2.2, "hole_masses_by_direction_mₑ": {"along a": 1.6, "along b": 1.7, "normal to the ab plane": 7.2}, "hole_density_of_states_mass_mₑ": 4.3, "effective_density_of_valence_states_at_300_K_per_cm3": 2.3e+20, "valence_top_at": "Γ", "distance_to_the_next_valence_band_eV": 0.0}, "ground_state": {"method": "r²SCAN", "program": "our DFT code", "energy_above_hull_meV_per_atom": 0, "magnetic_order_without_4f_moments": "none"}, "notes_on_the_results": {"notes": ["Two bands meet at the valence top, to within 5 meV."]}, "run_times": {"this_property": ["Our DFT code, r²SCAN single point with band energies, 5 runs (12 atoms, 48 k-points): from 9 s (bands at 88 k-points) to 16 s (bands at 320 k-points) on 16 vCPUs (Intel Xeon), summing to 59 s.", "BoltzTraP2, band interpolation and Boltzmann transport (12 atoms, 8 bands, 584 irreducible k-points): 8 s on 4 vCPUs (AMD EPYC).", "Together these used 16 vCPU-minutes."]}}